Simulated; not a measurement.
{"formula": "Mg2SeS", "space_group": "P3m1", "property": "elastic stiffness", "method": {"name": "r²SCAN, from the stresses under strains of about 1% with the atoms relaxed, at 0 K", "program": "dft", "known_error": "In our tests of r²SCAN on semiconductors and insulators without moments, the bulk modulus was typically 6% from the measured one (167 crystals), and the shear modulus 4%, mostly too high (57)."}, "notes": ["The constants are the independent ones, in Voigt's notation, with x along a and y in the plane of a and b.", "The first three moduli are a polycrystal's, as Hill's means of Reuss's and Voigt's bounds, and they give the sound speeds and the Debye temperature. The hydrostatic bulk modulus is a single crystal's, in the limit of zero pressure. The minimum conductivity is Cahill's estimate of what vibrations alone would carry in the same solid fully disordered, at high temperature, and isn't the crystal's.", "An elastically stable crystal can still have unstable vibrations.", "The remaining notes are on the crystal's structure and ground state.", "The gap in r²SCAN is typically 20 to 30% too narrow, by our tests."], "structure": {"cell": {"a": 4.123, "c": 6.64}, "sites": [["Mg", "1a", 0, 0, 0], ["Mg", "1b", "1/3", "2/3", 0.4769], ["Se", "1a", 0, 0, 0.6111], ["S", "1b", "1/3", "2/3", 0.1073]], "relaxed_in": "r²SCAN", "starting_structure": "a calculated one from the Open Quantum Materials Database"}, "values": {"bulk_modulus_GPa": 54.1, "shear_modulus_GPa": 19.0, "young_modulus_GPa": 51.1, "poisson_ratio": 0.34, "elastically_stable": true, "elastic_constants_GPa": {"C11": 82.0, "C12": 44.6, "C13": 38.0, "C33": 82.0, "C44": 17.6, "C14": -0.8}, "density_g_per_cm3": 2.71, "hydrostatic_bulk_modulus_GPa": 54.1, "bulk_modulus_bounds_GPa": [54.1, 54.1], "shear_modulus_bounds_GPa": [18.9, 19.1], "universal_anisotropy_index": 0.05, "bulk_over_shear_modulus": 2.84, "young_moduli_along_x_y_z_GPa": [53.0, 53.0, 59.2], "linear_compressibilities_along_x_y_z_per_TPa": [5.87, 5.87, 6.75], "longitudinal_sound_speed_km_per_s": 5.41, "transverse_sound_speed_km_per_s": 2.65, "mean_sound_speed_km_per_s": 2.98, "debye_temperature_K": 305, "minimum_lattice_thermal_conductivity_W_per_m_K": 0.71}, "ground_state": {"method": "r²SCAN", "program": "dft", "energy_above_hull_meV_per_atom": 21, "magnetic_order": "none"}, "run_times": {"this_property": ["r²SCAN relaxation in a fixed cell for the elastic constants, 4 runs (4 atoms, 240 k-points): from 19 s (3 steps) to 24 s (4 steps) on 4 vCPUs (AMD EPYC), summing to 85 s."]}}